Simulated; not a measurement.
{"formula": "Bi2MgMnO6", "space_group": "R3", "property": "Bader charges", "method": {"name": "r²SCAN+U (U = 1.7 eV on Mn), with Bader's analysis of the density", "program": "our DFT code", "known_error": "In our tests on over 100 crystals, our DFT code's and VASP's mean charges of an element differed by 0.01 e in the median, and by about 0.3 e at most, in perchlorates, where our DFT code's match a calculation with all the electrons."}, "notes": ["A Bader charge is not an oxidation state: in a salt it's usually smaller, and in an alloy it also counts how the atoms share the space.", "Our own script averages the atoms' charges, and gives any maximum of the density on a bond between two like atoms of a non-metal or metalloid to those atoms.", "The values leave out spin–orbit coupling.", "The remaining notes are on the crystal's structure and ground state.", "In our tests on oxides, the gap in r²SCAN with a U missed measured ones by 0.5 eV on average, and was about as often too wide as too narrow.", "r²SCAN+U can choose the wrong magnetic order, or give one to a crystal that really has none."], "structure": {"cell": {"a": 5.511, "c": 13.634}, "sites": [["Bi", "3a", 0, 0, 0], ["Bi", "3a", 0, 0, 0.4987], ["Mg", "3a", 0, 0, 0.225], ["Mn", "3a", 0, 0, 0.7172], ["O", "9b", 0.1075, 0.773, 0.789], ["O", "9b", 0.1162, 0.3635, 0.2947]], "relaxed_in": "r²SCAN+U (U = 1.7 eV on Mn)", "starting_structure": "a calculated one, made by putting other elements into a structure from the Materials Project or the Crystallography Open Database and relaxing it with the learned potential PET-OMat"}, "values": {"mean_charges_e": {"Bi": 1.95, "Mg": 1.76, "Mn": 2.01, "O": -1.28}, "mean_basin_volumes_Å3": {"Bi": 17.3, "Mg": 4.5, "Mn": 6.6, "O": 12.3}}, "ground_state": {"method": "r²SCAN+U", "program": "our DFT code", "energy_above_hull_meV_per_atom": 11, "magnetic_order": "antiferromagnetic"}, "run_times": {"this_property": ["Our DFT code, r²SCAN+U single point with Bader charges (20 atoms, 200 k-points, spin-polarised): 93 s on 16 vCPUs (AMD EPYC)."]}}